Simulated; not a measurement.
{"step": "TiCl4* + Si* → TiCl3* + SiCl*", "covered_by": "Si*, 12 in the cell, or 8.8 a nm²", "face": "C54-TiSi₂(111)", "about": "Part of a network of reactions for the thermal atomic layer deposition of TiSi2 on itself. The slab was cut from the crystal at rev-vdW-DF2's lattice (a = 4.805, b = 8.267, c = 8.541 Å), and is 6.9 Å thick, with its lowest 42% of atoms held and Si outermost. In rev-vdW-DF2 it had the lowest surface energy of 26 endings of 9 low-index faces that aren't polar, each in its smallest cell, at chemical potentials midway between those of the film's equilibria with its two neighbouring solids. In rev-vdW-DF2's tests of this slab with Cl, CO and an adatom, a finer k-mesh than the energies' moved an energy of adsorption by up to 0.01 eV (1.1%), a wider cell (where the site was the same) by 0.006 eV (0.5%), and more held layers by 0.04 eV (3.5%), where the percentages are of those energies' mean size. The film is taken to be this form of the crystal, though it may grow in another, or be amorphous.", "method": "Plane-wave PAW DFT in our DFT code. rev-vdW-DF2 made the structures and vibrations, from starts that learned potentials proposed, and r²SCAN+rVV10, optB88-vdW and RPBE are single points on those structures. optB88-vdW is close kin to rev-vdW-DF2, so their agreement shows little. RPBE has no dispersion, so it binds large fragments too weakly, to the slab and to each other. A star marks what is adsorbed. Energies are electronic, with no zero-point energy unless they say so. PET-MAD ran with D3 dispersion. The slab is Ti24Si48, with its lowest 30 atoms held, in a cell of 1.36 nm² by 27.5 Å, with a dipole correction. Its k-mesh is 2×2 shifted for structures and 3×3 for energies, which are extrapolated from a Gaussian smearing of 0.2 eV. Each energy had a search for lower electronic states. rev-vdW-DF2's also tested for a magnet, and the other methods have spin only where it found one. In a bond or a structure the slab's atoms are marked (s) and the layer's (l), and z is from the slab's highest atom under the layer alone. Atoms count as bonded within 1.22 times the sum of their covalent radii plus 0.1 Å, and hollows of different stacking aren't told apart. Wavenumbers are with the slab held still, so by the reduced mass the stretch of a bond to one of its atoms is too low, by up to about half where that atom is much the lighter. The layer is held still too, so the stretch of a heavy atom's bond to one of its light atoms can be several times too low. The layer serves as the surface. Its atoms stay near their places in the lowest arrangement found in which all touch the slab, and none of the slab's moves by over about 1.8 Å. Each energy is taken against that layer alone. Whatever the equation names is added to the whole layer. Whether such a layer would form, or last at a process's temperature, isn't tested here. Each reactant and product is at its lowest found, in a cell of its own with the whole layer.", "the_layer_alone_in_rev-vdW-DF2": {"copies_by_their_bonds": {"Si to 4 Si and 2 Ti": 6, "Si to 2 Si and 1 Ti": 6}, "contacts_of_bonding_length_between_copies": {"Si–Si": 12}, "it_rebuilds_the_face": "It moves atoms of the slab by up to about 1.2 Å."}, "search": "The learned potential PET-MAD began 18 scans and 40 guesses with the bonds half made, and refined the lowest. DFT tried 3 of its lowest paths, and a lower one may exist. Moves between sites are taken to be faster than the step.", "known_errors": ["Against 15 barriers of small molecules on Ru, Rh, Ir and NiAl, derived from measurements (three are those of functionals that match molecular beams, one of them RPBE), the mean absolute error was 0.41 eV (46% of the mean size) in rev-vdW-DF2, 0.50 (55%) in r²SCAN+rVV10, 0.35 (39%) in optB88-vdW and 0.16 (18%) in RPBE. On average rev-vdW-DF2 put the 7 from the gas 0.56 eV (77%) too low, the 5 splittings on the surface 0.29 eV (31%) too low and the 3 recombinations 0.28 eV (22%) too high. In rev-vdW-DF2, 29 differences between them of over 0.2 eV (0.87 on average) were 58% off, and 86% had the right sign. So rev-vdW-DF2 missed our pass mark (0.2 eV and 25%, with differences under 50% off and 85% right in sign). RPBE met it. Trends between faces are barely tested. No measured case had a halogen, a precursor or a large ligand, or was on Mo or a silicide.", "In all 26 whole reactions that were checked against tabulated enthalpies (of metal halides, carbonyls and RuO₄), all four methods put the way from the gaseous precursor to the film too far uphill, by a mean 1.6 to 1.9 eV a molecule (47% to 57% of the mean size). Their spread doesn't show this error, and how it's shared among the steps is unknown.", "That check is of clean faces. Among spectators only two values were checked, water's binding among O on Ru and CO's barrier to burning among O on Rh (with 0.44 of a layer, against the measured 0.5), and the mean absolute error was 0.18 eV (20% of the mean size) in rev-vdW-DF2, 0.33 (37%) in r²SCAN+rVV10, 0.18 (21%) in optB88-vdW and 0.27 (30%) in RPBE. These are too few for a pass.", "A lower arrangement may exist. A fragment that is no step's reactant has seldom had such a start.", "Of 161 random states and tops on covered faces, a search twice as long from another seed found one lower by over 0.1 eV for 29 (18%), by 1.12 eV at most, and only a higher one for 25. It found one for 1 of the 2 that had none.", "In 14 random cases with no spin in the narrower cells, VASP's r²SCAN+rVV10 gave the saddles' heights over their two ends within 0.008 eV of this program's on average (1.0% of their mean size), and 0.04 eV at worst."], "outcome": "The top is a saddle that was converged on DFT's forces, with a negative curvature along its mode. DFT relaxations from its two sides gave the structures before and after it. Those could stop at 0.05 eV/Å, so either may be a shelf and no true minimum. It's the highest point of a path of several stages, not all of which DFT followed.", "top_above_the_reactants_eV": {"covered": {"rev-vdW-DF2": 0.14, "r²SCAN+rVV10": 0.1, "optB88-vdW": 0.2, "RPBE": 0.43, "range": "0.33 eV, 152% of their mean size (0.10 eV without RPBE)"}, "clean": {"rev-vdW-DF2": 0.55, "r²SCAN+rVV10": 0.55, "optB88-vdW": 0.59, "RPBE": 0.55}}, "rates": {"about": "By transition-state theory, at kT/h over the highest in free energy of the top and the two sides, with no tunnelling, diffusion or count of equivalent paths. Where two fragments meet, a constant is per site, and is to be multiplied by both coverages. The adsorbate's atoms vibrate harmonically on a rigid slab, with imaginary modes and those under 50 cm⁻¹ raised to that, which understates the entropy of what is loosely bound. They leave out the layer's own vibrations and the entropy of its arrangements. The products apart have no energy here, so no rise to them is counted.", "°C": [200, 300, 400], "forward": {"rev-vdW-DF2_zero_point_change_to_the_top_eV": 0.0, "rev-vdW-DF2_prefactor_over_the_top_at_300_°C_per_s": "1.1e+12", "log10_rate_constant_per_s": {"rev-vdW-DF2": [10.6, 10.9, 11.0], "r²SCAN+rVV10": [11.0, 11.2, 11.3], "optB88-vdW": [10.0, 10.3, 10.6], "RPBE": [7.5, 8.3, 8.9], "range": [3.5, 2.9, 2.4], "range_without_RPBE": [1.0, 0.9, 0.7]}}}, "in_rev-vdW-DF2": {"apart": {"TiCl4*": "Ti to 1 Si", "Si*": "Si to 4 Si and 1 Ti"}, "along_the_path": {"before": {"eV_against_the_top_on_the_structures_mesh": -0.01, "parting_Ti1–Cl2_Å": 2.63, "forming_Cl2–Si6_Å": 2.27, "bonded": "Ti to 1 Si; Si to 4 Si and 1 Ti"}, "top": {"eV_against_the_top_on_the_structures_mesh": 0.0, "parting_Ti1–Cl2_Å": 3.0, "forming_Cl2–Si6_Å": 2.19, "bonded": "Ti to 1 Si; Si to 4 Si and 1 Ti"}, "after": {"eV_against_the_top_on_the_structures_mesh": -0.02, "parting_Ti1–Cl2_Å": 3.41, "forming_Cl2–Si6_Å": 2.15, "bonded": "Ti to 1 Si; Si to 3 Si and 1 Ti"}}, "at_the_top": {"bonds_to_the_slab_Å": {"Ti1–Si(l)": [2.75], "Si6–Si(l)": [2.49, 2.66], "Si6–Si(s)": [2.83, 2.89], "Si6–Ti(s)": [2.9]}, "own_bonds_Å": {"Ti1–Cl3": 2.23, "Ti1–Cl4": 2.21, "Ti1–Cl5": 2.23, "Ti1–Si6": 2.64, "Cl2–Si6": 2.19}, "bader_charge_e": -0.2, "bader_charges_e": {"Ti1": 1.71, "Cl2": -0.69, "Cl3": -0.54, "Cl4": -0.52, "Cl5": -0.56, "Si6": 0.4}, "work_function_eV": {"the_layer_alone": 5.03, "with_it": 5.61}, "wavenumbers_cm-1": "29i 36 42 53 71 79 85 103 115 128 140 156 195 258 366 373 404 447", "structure_Å": "Ti1 0.00 0.00 3.32; Cl2 -1.69 -2.48 3.15; Cl3 1.49 -1.47 4.09; Cl4 -1.52 0.56 4.81; Cl5 1.31 1.80 3.14; Si6 -0.46 -1.82 1.46; Si(l) -1.55 0.58 1.13; Ti(s) -1.45 -1.05 -1.15; Si(s) 0.60 -2.51 -1.13; Si(s) -2.34 -3.33 -0.01; Si(l) 1.46 -3.36 1.06"}}, "notes": ["The equation's Si* is a further atom on the whole layer, which is often bound more weakly than the layer's own, and its coverage isn't the layer's. Handing the same piece to the layer's own atoms is another step, the plain splitting."], "doubts": ["Some of these results are doubtful; see the notes after them."], "notes_on_the_results": {"doubts": ["Si* on the clean face moves an atom of the slab by 0.77 Å, so it doesn't simply lie on the face as that was cut.", "The new bond has already formed in the minimum before this top. DFT didn't follow the way there, so the barrier may be too low."]}, "run_times": ["a search for a fragment's layers with the learned potential PET-MAD (102 atoms): 2,171 s on 16 vCPUs (AMD EPYC).", "anneals by molecular dynamics, and relaxations with a learned potential, and not DFT (84 atoms): 143 s on one shared H100.", "relaxations with a learned potential, and not DFT (84 atoms): 1 s on one shared H100.", "rev-vdW-DF2 relaxation of a slab in our DFT code, 2 runs (84 atoms): 62 to 68 s each on 16 vCPUs (AMD EPYC).", "rev-vdW-DF2 single point on a slab in our DFT code, with a search for lower electronic states, 4 runs (84 to 90 atoms): 19 to 460 s each on 16 vCPUs (AMD EPYC, Intel Xeon).", "a search for a fragment's poses with the learned potential PET-MAD (89 atoms): 1,097 s on 16 vCPUs (Intel Xeon).", "a search for a step's saddles with the learned potential PET-MAD (90 atoms): 1,690 s on 16 vCPUs (Intel Xeon).", "rev-vdW-DF2 search for a saddle and its ends in our DFT code, with the learned potential PET-MAD choosing the steps (90 atoms): 1,066 s on 16 vCPUs (AMD EPYC).", "r²SCAN+rVV10 single point on a slab in our DFT code, with a search for lower electronic states, 2 runs (84 to 90 atoms): 252 to 412 s each on 16 vCPUs (Intel Xeon).", "optB88-vdW single point on a slab in our DFT code, with a search for lower electronic states, 2 runs (84 to 90 atoms): 48 to 117 s each on 16 vCPUs (AMD EPYC, Intel Xeon).", "RPBE single point on a slab in our DFT code, with a search for lower electronic states, 2 runs (84 to 90 atoms): 44 to 47 s each on 16 vCPUs (AMD EPYC, Intel Xeon).", "rev-vdW-DF2 force constants of an adsorbate by finite differences in our DFT code (90 atoms): 469 s on 16 vCPUs (AMD EPYC)."]}